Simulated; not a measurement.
{"formula": "Cd4TeSe2S", "space_group": "I-42m", "property": "effective masses", "method": {"name": "r²SCAN+rVV10 without spin–orbit coupling or phonons, as the bare bands' conductivity masses, averaged over each edge's carriers at 300 K", "program": "The DFT code and BoltzTraP2 26.3.1", "known_error": "In our tests against HSE06 with spin–orbit coupling, r²SCAN's mean masses were 8% off for the electrons of 12 semiconductors and 13% off for the holes of nine, which were mostly too light."}, "notes": ["A carrier's mass is the harmonic mean over directions.", "The distance to the next band is the least at one k-point, among the states within 0.1 eV of the edge.", "Spin–orbit coupling on its heavy atoms can change the masses markedly.", "The remaining notes are on the crystal's structure and ground state.", "Without spin–orbit coupling, a narrow gap in r²SCAN+rVV10 of a compound of Sb, Te, Hg or Tl can be too wide as well as too narrow.", "With spin–orbit coupling a gap in r²SCAN+rVV10 is usually too narrow, so it needn't be nearer the real one than the gap without."], "values": {"electron_mass_mₑ": 0.11, "electron_masses_by_direction_mₑ": {"in the ab plane": 0.11, "along c": 0.11}, "electron_density_of_states_mass_mₑ": 0.11, "effective_density_of_conduction_states_at_300_K_per_cm3": 8.6e+17, "conduction_bottom_at": "Γ", "distance_to_the_next_conduction_band_eV": 2.09, "hole_mass_mₑ": 0.74, "hole_masses_by_direction_mₑ": {"in the ab plane": 0.8, "along c": 0.64}, "hole_density_of_states_mass_mₑ": 0.94, "effective_density_of_valence_states_at_300_K_per_cm3": 2.3e+19, "valence_top_at": "Γ", "distance_to_the_next_valence_band_eV": 0.0}, "structure": {"cell": {"a": 6.147, "c": 12.244}, "sites": [["Cd", "8i", 0.2318, 0.2318, 0.3734], ["Te", "2a", 0, 0, 0], ["Se", "4d", 0, 0.5, 0.25], ["S", "2b", 0, 0, 0.5]], "relaxed_in": "r²SCAN+rVV10", "starting_structure": "a calculated one from the Alexandria database"}, "ground_state": {"method": "r²SCAN+rVV10", "program": "dft", "energy_above_hull_meV_per_atom": 11, "magnetic_order": "none"}, "run_times": {"this_property": ["r²SCAN+rVV10 single point with band energies (8 atoms, 36 k-points, bands at 30 k-points): 20 s on 4 vCPUs (AMD EPYC).", "r²SCAN+rVV10 single point with band energies, 5 runs (8 atoms, 36 k-points): from 15 s (bands at 176 k-points) to 26 s (bands at 320 k-points) on 16 vCPUs, summing to 1.7 min.", "BoltzTraP2, band interpolation and Boltzmann transport (8 atoms, 4 bands, 549 irreducible k-points): 17 s on 4 vCPUs (AMD EPYC).", "Together these used 29 vCPU-minutes."]}}